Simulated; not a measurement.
{"formula": "BiSc2SbO8", "space_group": "Cmmm", "property": "effective masses", "method": {"name": "r²SCAN without spin–orbit coupling or phonons, as the bare bands' conductivity masses, averaged over each edge's carriers at 300 K", "program": "The DFT code and BoltzTraP2 26.3.1"}, "notes": ["A carrier's mass is the harmonic mean over directions.", "The distance to the next band is the least at one k-point, among the states within 0.1 eV of the edge.", "Spin–orbit coupling on its heavy atoms can change the masses markedly.", "The remaining notes are on the crystal's structure and ground state.", "The gap in r²SCAN is typically 20 to 30% too narrow, by our tests."], "caution": "Some of these results are doubtful; see the notes after them.", "values": {"electron_mass_mₑ": 0.35, "electron_masses_by_direction_mₑ": {"along a": 0.27, "along c": 0.35, "along b": 0.49}, "electron_density_of_states_mass_mₑ": 0.34, "effective_density_of_conduction_states_at_300_K_per_cm3": 5.1e+18, "conduction_bottom_at": "Γ", "distance_to_the_next_conduction_band_eV": 3.63, "hole_mass_mₑ": 1.9, "hole_masses_by_direction_mₑ": {"along a": 1.6, "along b": 1.8, "along c": 2.4}, "hole_density_of_states_mass_mₑ": 1.8, "effective_density_of_valence_states_at_300_K_per_cm3": 6.1e+19, "valence_top_at": "Γ", "distance_to_the_next_valence_band_eV": 0.55}, "structure": {"cell": {"a": 6.661, "b": 6.923, "c": 6.429}, "sites": [["Bi", "2a", 0, 0, 0], ["Sc", "4l", 0, 0.5, 0.2566], ["Sb", "2d", 0, 0, 0.5], ["O", "4g", 0.3066, 0, 0], ["O", "4h", 0.2947, 0, 0.5], ["O", "8n", 0, 0.191, 0.263]], "relaxed_in": "r²SCAN", "starting_structure": "a calculated one from the Alexandria database"}, "ground_state": {"method": "r²SCAN", "program": "dft", "energy_above_hull_meV_per_atom": 21, "magnetic_order": "none"}, "notes_on_the_results": {"notes": ["The gap of these bands, 1.10 eV, is well under HSE06's with spin–orbit coupling, 2.19, so a light band's mass is probably too light."], "on_the_method": {"known_error": "These bands' gap is far from HSE06's, which our tests don't cover, and a light band's mass can then be off by a factor of two or more."}}, "run_times": {"this_property": ["r²SCAN single point with band energies, 3 runs (12 atoms, 72 k-points): from 6 s (bands at 87 k-points) to 8 s (bands at 65 k-points) on 4 vCPUs (AMD EPYC), summing to 22 s.", "r²SCAN single point with band energies, 3 runs (12 atoms, 72 k-points): from 9 s to 11 s (both of those: bands at 320 k-points) on 16 vCPUs (AMD EPYC), summing to 31 s.", "BoltzTraP2, band interpolation and Boltzmann transport (12 atoms, 2 bands, 366 irreducible k-points): 15 s on 4 vCPUs (AMD EPYC).", "Together these used 11 vCPU-minutes."]}}